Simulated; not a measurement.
{"series": "CoCp(CO)2* → Co(cyclo[CCHCHCHCH])(CO)2* + H* (Cp is cyclopentadienyl, C5H5) on CoSi(100)", "what_changes": "the layer that covers the face", "about": "These values are gathered from the members' own records, and the series may have further members that aren't given here. A pair of members is compared in the methods that have both. The methods disagree on it if two put it in opposite orders, each by more than any stated margin, and it's otherwise too close to tell if one is within that margin. Signs are counted likewise. A percentage is null where the mean size is within the margin. Agreement between methods doesn't show that they're right.", "quantities": [{"quantity": "the top above the free molecule, in eV", "methods_and_checks": ["Plane-wave PAW DFT. rev-vdW-DF2 made the structures and vibrations, from starts that learned potentials proposed, and r²SCAN+rVV10, optB88-vdW and RPBE are single points on those structures. optB88-vdW is close kin to rev-vdW-DF2, so their agreement shows little. RPBE has no dispersion, so it binds large fragments too weakly, to the slab and to each other. A star marks what is adsorbed. Energies are electronic, with no zero-point energy unless they say so. PET-MAD ran with D3 dispersion. A covered cell keeps its whole layer, and no barrier to getting through that is counted. Against 15 barriers of small molecules on Ru, Rh, Ir and NiAl, derived from measurements (three are those of functionals that match molecular beams, one of them RPBE), the mean absolute error was 0.41 eV (46% of the mean size) in rev-vdW-DF2, 0.50 (55%) in r²SCAN+rVV10, 0.35 (39%) in optB88-vdW and 0.16 (18%) in RPBE. On average rev-vdW-DF2 put the 7 from the gas 0.56 eV (77%) too low, the 5 splittings on the surface 0.29 eV (31%) too low and the 3 recombinations 0.28 eV (22%) too high. In rev-vdW-DF2, 29 differences between them of over 0.2 eV (0.87 on average) were 58% off, and 86% had the right sign. So rev-vdW-DF2 missed our pass mark (0.2 eV and 25%, with differences under 50% off and 85% right in sign). RPBE met it. Trends between faces are barely tested. No measured case had a halogen, a precursor or a large ligand, or was on Mo or a silicide. That check is of clean faces. Among spectators only two values were checked, water's binding among O on Ru and CO's barrier to burning among O on Rh (with 0.44 of a layer, against the measured 0.5), and the mean absolute error was 0.18 eV (20% of the mean size) in rev-vdW-DF2, 0.33 (37%) in r²SCAN+rVV10, 0.18 (21%) in optB88-vdW and 0.27 (30%) in RPBE. These are too few for a pass."], "members": [{"member": "none", "rev-vdW-DF2": -2.1, "r²SCAN+rVV10": -2.43, "optB88-vdW": -2.03, "RPBE": -0.45}, {"member": "(Cp)*, 3 in the cell, or 1.9 a nm² (Cp is cyclopentadienyl, C5H5)", "note": "Its own record lists doubts.", "rev-vdW-DF2": -1.66, "r²SCAN+rVV10": -1.99, "optB88-vdW": -1.64, "RPBE": 0.41}, {"member": "N(CH3)2*, 4 in the cell, or 2.6 a nm²", "note": "Its own record lists doubts.", "rev-vdW-DF2": -1.6, "r²SCAN+rVV10": -2.04, "optB88-vdW": -1.58, "RPBE": 0.72}, {"member": "CH3*, 8 in the cell, or 5.1 a nm²", "rev-vdW-DF2": -1.56, "r²SCAN+rVV10": -1.69, "optB88-vdW": -1.67, "RPBE": 0.66}, {"member": "I*, 8 in the cell, or 5.1 a nm²", "note": "Its own record lists doubts.", "rev-vdW-DF2": 0.13, "r²SCAN+rVV10": -0.06, "optB88-vdW": 0.22, "RPBE": 2.84}, {"member": "Cl*, 10 in the cell, or 6.4 a nm²", "note": "Its own record lists doubts.", "rev-vdW-DF2": -0.56, "r²SCAN+rVV10": -0.8, "optB88-vdW": -0.51, "RPBE": 1.96}, {"member": "Si*, 22 in the cell, or 14.1 a nm²", "note": "Its own record lists doubts.", "rev-vdW-DF2": 0.12, "r²SCAN+rVV10": 0.07, "optB88-vdW": 0.02, "RPBE": 1.34}, {"member": "H*, 24 in the cell, or 15.4 a nm²", "note": "Its own record lists doubts.", "rev-vdW-DF2": -0.83, "r²SCAN+rVV10": -1.07, "optB88-vdW": -0.73, "RPBE": 1.13}, {"member": "Co*, 32 in the cell, or 20.5 a nm²", "note": "Its own record lists doubts.", "rev-vdW-DF2": -2.79, "optB88-vdW": -2.46, "RPBE": 0.22}]}]}